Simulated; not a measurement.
{"formula": "Zr2SnC", "space_group": "P6_3/mmc", "property": "relaxed structure and ground state", "method": {"name": "RPBE", "program": "dft", "in_general": "The crystal is relaxed with density functional theory in a plane-wave PAW code, using RPBE, a GGA functional, with spin. DFT starts from a learned potential's guess (PET-MAD or PET-OMat) where that lies near the starting structure, and from the starting structure too where the guess goes far. A few collinear magnetic orders are tried wherever a moment survives, and the relaxation keeps the starting symmetry unless such an order lowers it. All this is at 0 K, for perfectly ordered crystals, without zero-point energy, spin–orbit coupling, a Hubbard U or long-range dispersion forces."}, "structure": {"cell": {"a": 3.393, "c": 14.845}, "sites": [["Zr", "4f", "1/3", "2/3", 0.5843], ["Sn", "2c", "1/3", "2/3", 0.25], ["C", "2a", 0, 0, 0]], "relaxed_in": "RPBE", "starting_structure": "a calculated one from the Materials Project", "before_relaxation": {"space_group": "P6_3/mmc", "cell": {"a": 3.377, "c": 14.655}, "sites": [["Zr", "4f", "1/3", "2/3", 0.5849], ["Sn", "2c", "1/3", "2/3", 0.25], ["C", "2a", 0, 0, 0]]}}, "values": {"volume_Å3_per_atom": 18.5, "density_g_per_cm3": 7.03, "formation_energy_eV_per_atom": -0.767, "band_gap_eV": 0.0, "magnetic_order": "none"}, "notes_on_the_results": {"notes": ["Relaxed Zr₂SnC: space group P6_3/mmc, 8 atoms in the primitive cell, 18.50 Å³ per atom, 7.03 g/cm³", "Neighbours: Zr has 3 C at 2.32 Å, 3 Sn at 3.14 Å and 9 Zr (3 at 3.18 and 6 at 3.39 Å). Sn has 6 Zr at 3.14 Å and 6 Sn at 3.39 Å [anticuboctahedron]. C has 6 Zr at 2.32 Å [CZr₆ octahedron, angles 86 to 94°].", "Formation energy: −0.767 eV per atom, from hcp Zr (space group P6_3/mmc), grey Sn (space group Fd-3m) and graphite (space group P6_3/mmc).", "Magnetism: no moments. No lower state came from starting with parallel spins.", "Band gap (RPBE): none, so it is a metal. The density of states at the Fermi level, averaged over about 0.1 eV, is 0.44 per eV per atom."]}, "run_times": {"this_calculation": ["RPBE single point, 5 runs (8 atoms): from 8 s (363 k-points, light settings) to 14 s (900 k-points) on 4 vCPUs (Intel Xeon), summing to 53 s.", "RPBE relaxation (8 atoms, 363 k-points, 6 steps): 13 s on 4 vCPUs (Intel Xeon).", "RPBE relaxation (8 atoms, 900 k-points, 4 steps): 7 s on 16 vCPUs (AMD EPYC).", "RPBE single point with band energies (8 atoms, 432 k-points, bands at 144 k-points): 30 s on 4 vCPUs (Intel Xeon).", "Together these used 8.3 vCPU-minutes."]}}